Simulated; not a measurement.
{"formula": "Cr2FeIr6", "space_group": "Fmmm", "property": "orbital make-up of the electronic states", "method": {"name": "r²SCAN, with Löwdin's projections of the states", "program": "our DFT code", "known_error": "In our tests on 61 crystals, our DFT code and VASP agreed within 0.05 eV on a centre and 1 point on a share nine times in ten, but another choice of orbitals often changes a share by 10 to 60% of itself, and typically moves a centre by 0.1 eV, or by 0.3 for an early metal's d and 0.7 for a metal's p."}, "notes": ["Our DFT code projects the states on free atoms' orbitals, made orthogonal by Löwdin's method, and our own script averages over energy, so counts and shares are approximate.", "A shell's centre is the mean energy of the middle 80% of its filled states, over all its element's atoms, and its marks are the means around their 10% and 90% points. Its count includes its share of the bonds, so a formally empty shell has one too.", "Energies are from the Fermi level, and states are counted down to −12 eV, or −17 for Cr 3d. A shell may have gaps between its marks, so its centre is a mean and needn't be a level. Weight in a distant band can pull a mark far out, and the centre too.", "Densities of states are of both spins, and are converged to about 5%, except beside narrow peaks and in dips. Those at the Fermi level are averaged over about 0.1 eV, so beside a steep edge they take in its tail.", "The rest of the states lies in shells that aren't named, such as most elements' outer s, or in no orbital, as between the atoms. Most metals' empty p shells aren't projected on, so their neighbours' counts and shares take in part of that weight.", "These states are calculated without spin–orbit coupling, which would split Ir 5d.", "The remaining notes are on the crystal's structure and ground state.", "r²SCAN puts the magnetic metals Cr, Fe and Co too low in energy beside many of their compounds, so one that has been made can seem unstable, most of all where that element is among its competing phases.", "r²SCAN can give a metal moments that are too large, or that the real one lacks, and can choose the wrong order."], "values": {"filled_shells": {"Cr 3d": {"electrons_per_atom": 5.0, "centre_eV": -2.27, "lower_mark_eV": -5.1, "upper_mark_eV": -0.6}, "Fe 3d": {"electrons_per_atom": 6.5, "centre_eV": -3.38, "lower_mark_eV": -5.4, "upper_mark_eV": -1.0}, "Ir 5d": {"electrons_per_atom": 7.9, "centre_eV": -3.56, "lower_mark_eV": -6.3, "upper_mark_eV": -0.8}}, "states_at_the_fermi_level_per_eV_per_atom": 0.73, "mean_states_per_eV_per_atom_in_ranges_from_the_fermi_level": {"−1.5 to 0 eV": 1.13, "−0.3 to 0 eV": 0.9, "0 to 0.3 eV": 0.67, "0 to 1.5 eV": 0.83}, "shares_at_the_fermi_level_percent": {"Ir 5d": 68, "Cr 3d": 16, "Fe 3d": 8, "the rest": 7}, "states_at_the_fermi_level_per_eV_per_atom_of_its_element": {"Cr 3d": 0.53, "Fe 3d": 0.54, "Ir 5d": 0.75}}, "structure": {"cell": {"a": 3.813, "b": 11.241, "c": 11.446}, "sites": [["Cr", "8i", 0, 0, 0.3346], ["Fe", "4a", 0, 0, 0], ["Ir", "8h", 0, 0.3371, 0], ["Ir", "16m", 0, 0.1624, 0.1677]], "relaxed_in": "r²SCAN", "starting_structure": "a calculated one from the Alexandria database"}, "ground_state": {"method": "r²SCAN", "program": "our DFT code", "energy_above_hull_meV_per_atom": 81, "magnetic_order": "antiferromagnetic"}, "notes_on_the_results": {"notes": ["Within 1.5 eV of the Fermi level the density of states, per eV and atom and averaged over about 0.1 eV, is highest (1.34) at −1.00 eV. Within 1.5 eV of the Fermi level it is lowest (0.61) at +0.65 eV."]}, "run_times": {"this_property": ["Our DFT code, r²SCAN single point with density of states (18 atoms, 300 k-points, 1,944-point k-mesh for the density of states, spin-polarised): 3.0 min on 16 vCPUs (AMD EPYC)."]}}